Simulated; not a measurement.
{"material": "amorphous Fe₆₂Cr₂₀B₁₈", "nominal_atomic_percent": {"B": 18.0, "Cr": 20.0, "Fe": 62.0}, "how_its_cells_were_made": "The learned potential PET-OMat-S 1.0 cooled 4 melts of about 100 atoms (starting temperature 2300 to 2700 K) at 63 to 75 K/ps, with its pressure corrected to DFT's, to 45% of their starting temperature, and then to 300 K in a few ps. VASP, in r²SCAN at one k-point, with collinear spin from a ferromagnetic start, then relaxed each glass's atoms and volume at 0 K. So fast a quench leaves more disorder than a real glass has, and the composition may really crystallise or unmix.", "cell": "Number 2 of 4. One cell's values scatter about the glass's.", "atoms_in_the_cell": {"B": 18, "Cr": 20, "Fe": 62}, "structure": {"method": "A learned potential's quench, relaxed in r²SCAN by VASP.", "cubic_cell_side_angstrom": 10.299, "positions_angstrom": {"B": [[4.5, 6.58, 7.49], [2.5, 3.58, 6.14], [1.61, 1.41, 3.24], [1.24, 6.49, 7.13], [7.9, 9.29, 10.03], [2.02, 4.26, 1.06], [10.09, 1.71, 0.5], [6.24, 4.59, 4.5], [2.1, 0.44, 9.24], [3.16, 9.53, 8.49], [9.6, 9.47, 6.12], [7.56, 5.06, 7.72], [1.4, 5.97, 4.02], [8.56, 2.61, 6.13], [8.04, 8.03, 3.79], [4.42, 2.19, 0.87], [2.25, 4.53, 9.62], [5.22, 9.45, 5.74]], "Cr": [[3.1, 7.4, 3.55], [1.44, 10.23, 7.21], [6.59, 0.83, 6.77], [6.93, 6.64, 4.78], [9.98, 10.06, 9.81], [5.43, 3.4, 2.66], [4.14, 4.32, 0.43], [6.85, 3.08, 7.73], [7.43, 2.02, 2.93], [9.45, 7.78, 9.76], [5.68, 5.31, 9.1], [1.27, 4.37, 7.75], [7.98, 4.73, 3.21], [4.81, 2.4, 8.94], [5.56, 8.8, 7.97], [4.08, 0.16, 10.18], [9.8, 0.69, 2.56], [3.0, 1.65, 4.97], [2.92, 8.05, 7.1], [0.75, 7.83, 1.83]], "Fe": [[1.17, 7.85, 5.22], [2.78, 6.23, 8.61], [7.33, 9.88, 3.1], [5.68, 5.1, 6.43], [6.97, 6.95, 7.25], [8.21, 8.98, 7.88], [2.78, 5.76, 5.81], [4.22, 7.81, 9.53], [6.53, 2.82, 0.27], [9.01, 5.98, 1.13], [8.15, 4.77, 5.77], [9.55, 2.97, 4.07], [2.47, 2.47, 10.14], [3.63, 0.48, 2.65], [8.01, 0.7, 0.95], [4.14, 4.03, 4.68], [3.01, 5.15, 2.8], [5.74, 0.89, 1.78], [1.85, 8.56, 9.75], [8.77, 3.23, 1.44], [9.18, 0.91, 7.32], [7.27, 9.11, 5.48], [8.13, 4.63, 9.64], [9.03, 7.41, 5.9], [6.04, 9.05, 0.81], [1.6, 3.71, 4.24], [0.46, 4.98, 2.39], [0.53, 2.49, 6.18], [9.64, 9.08, 4.04], [0.8, 2.74, 1.93], [1.69, 9.55, 3.26], [0.31, 8.24, 7.67], [3.35, 8.69, 1.5], [6.84, 2.81, 5.02], [9.53, 6.54, 3.71], [8.52, 0.89, 4.95], [2.54, 6.39, 0.84], [0.6, 1.88, 8.73], [8.7, 8.63, 1.62], [2.64, 2.13, 7.6], [3.09, 2.77, 2.42], [0.24, 5.21, 5.63], [4.75, 2.55, 6.32], [7.03, 7.15, 2.28], [3.25, 9.52, 5.09], [6.62, 5.04, 1.22], [4.84, 7.44, 5.63], [5.23, 5.93, 3.41], [9.39, 6.14, 7.84], [4.85, 6.77, 1.27], [6.72, 0.56, 9.19], [0.21, 3.83, 10.09], [5.25, 8.68, 3.44], [1.66, 0.5, 1.1], [5.49, 0.82, 4.43], [0.68, 6.11, 9.76], [0.71, 0.45, 4.98], [7.11, 7.22, 9.99], [8.59, 2.13, 9.44], [4.14, 0.38, 7.11], [3.8, 4.31, 7.69], [9.32, 3.69, 7.73]]}}, "density": {"method": "The volume that VASP's r²SCAN gave after the learned potential's quench.", "known_error": "Against 31 measured amorphous metals it was 3% high on average, and its root-mean-square error in a change was 9%.", "g_per_cm3": 7.14}}